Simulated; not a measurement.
{"formula": "Sc3Mn2Ga6", "space_group": "Pnma", "property": "magnetic ground state among collinear orders", "method": {"name": "r²SCAN", "program": "dft", "known_error": "On metals of V to Ni other than oxides and halides in our tests, it told rightly whether a magnet has a net moment or is an antiferromagnet in 82 of 96, made strong magnets' net moments 14% too large on average, and gave moments to 13 of 22 that have no magnetic order. Its competing phases and elements may have used any of our builds. Put on one zero, their energies agreed within 0.13 meV per atom in nine of ten, but about one magnetic run in fifty ended in another state."}, "notes": ["The moments are spins alone, and a site's is that within a sphere whose radius is about 0.4 of its atom's shortest bond.", "A label such as Sc1 counts that element's sites, in the structure's order.", "Plain r²SCAN's moments in the antiferromagnetic metals that we tested were about right where the measured ones are large, but 1 to 2 μB too high where those are about 2 μB or less. Plain r²SCAN also gives moments, small or large, to many metals that have no magnetic order."], "caution": "Some of these results are doubtful; see the notes after them.", "structure": {"cell": {"a": 8.059, "b": 8.511, "c": 10.767}, "sites": [["Sc", "4c", 0.0494, 0.25, 0.0677], ["Sc", "8d", 0.0621, 0.5567, 0.6419], ["Mn", "4c", 0.1411, 0.25, 0.7668], ["Mn", "4c", 0.189, 0.25, 0.5165], ["Ga", "4c", 0.2246, 0.25, 0.284], ["Ga", "4c", 0.4003, 0.25, 0.9197], ["Ga", "8d", 0.114, 0.5827, 0.1502], ["Ga", "8d", 0.2043, 0.005, 0.9147]], "relaxed_in": "r²SCAN", "starting_structure": "a measured one from the Crystallography Open Database"}, "values": {"magnetic_order": "antiferromagnetic", "kind_of_order_is_decided_in_this_method": false, "net_moment_μB_per_formula_unit": 0.0, "site_moments_μB": {"Sc1": [0.1, -0.1], "Sc2": [0.23, -0.23, 0.06, -0.06], "Mn1": [3.52, -3.52], "Mn2": [3.1, -3.1], "Ga2": [0.04, -0.04], "Ga3": [0.04, -0.04], "Ga4": [0.03, -0.03, 0.0]}, "list_of_orders": [{"order": "parallel spins", "energy_meV_per_magnetic_atom": 0}, {"order": "the ground state's order (spins opposed in none of the Mn1–Mn2 pairs at 2.71 Å, none of the Mn1–Mn1 pairs at 4.04 Å, half of the Mn1–Mn2 pairs at 5.24 Å and all of the Mn2–Mn2 pairs at 7.00 Å)", "energy_meV_per_magnetic_atom": 1.6}, {"order": "spins opposed in none of the Mn1–Mn2 pairs at 2.71 Å, none of the Mn1–Mn1 pairs at 4.04 Å, all of the Mn1–Mn2 pairs at 5.24 Å and none of the Mn2–Mn2 pairs at 7.00 Å", "energy_meV_per_magnetic_atom": 13.3}, {"order": "spins opposed in all of the Mn1–Mn2 pairs at 2.71 Å, none of the Mn1–Mn1 pairs at 4.04 Å, none of the Mn1–Mn2 pairs at 5.24 Å and none of the Mn2–Mn2 pairs at 7.00 Å", "energy_meV_per_magnetic_atom": 108}]}, "ground_state": {"method": "r²SCAN", "program": "dft", "energy_above_hull_meV_per_atom": 4}, "notes_on_the_results": {"notes": ["By their coarse meshes of k-points, the list's energies can be several meV off.", "The magnetic order is undecided, since the lowest states are too close to rank with confidence. One of them has a net moment of 6.0 μB per formula unit, and the values are for another. Spins are parallel out to 4.99 Å, and opposed in half of the Mn1–Mn2 pairs at 5.22 Å and in half of the Mn2–Mn2 pairs at 5.25 Å. The spins form (011) layers 1.6 to 3.6 Å apart, three up and three down.", "This is the lowest state found from 19 collinear starts. The list's distances and energies, per Mn, are from rougher runs with fewer k-points, on the structure relaxed from parallel spins. With the two compared states relaxed and with the full k-points, this state lies 2.1 meV per Mn below parallel spins. The list leaves out further states, from +16.7 up.", "In its magnetic order, a distortion shifts atoms by up to 0.02 Å, which is averaged out in the structure that is given."]}}